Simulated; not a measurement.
{"material": "amorphous Ge₂₁Sn₁₂Se₆₇", "nominal_atomic_percent": {"Ge": 21.0, "Se": 67.0, "Sn": 12.0}, "how_its_cells_were_made": "A learned potential (a NEP) cooled 6 melts of about 100 atoms (starting temperature 1200 K) at 0.7 K/ps, under 0.3 GPa, and another, PET-MAD, annealed them. VASP, in r²SCAN+rVV10 without spin, then relaxed each glass's atoms and volume at 0 K. The melts were cooled under a load, which was chosen to bring six trial glasses near their measured densities. So fast a quench leaves more disorder than a real glass has, and the composition may really crystallise or unmix.", "cell": "Number 4 of 6. One cell's values scatter about the glass's.", "atoms_in_the_cell": {"Ge": 21, "Se": 67, "Sn": 12}, "structure": {"method": "A learned potential's quench, last relaxed in r²SCAN+rVV10 by our DFT code.", "cubic_cell_side_angstrom": 14.559, "positions_angstrom": {"Ge": [[2.8, 4.77, 1.1], [10.03, 13.78, 11.6], [13.66, 0.72, 3.33], [7.42, 12.22, 3.41], [7.49, 1.41, 13.42], [1.76, 10.53, 4.15], [12.78, 0.23, 10.72], [2.17, 0.99, 1.33], [14.1, 8.77, 5.4], [10.98, 5.08, 3.27], [8.76, 8.37, 14.17], [8.66, 3.43, 5.26], [3.78, 5.53, 10.2], [2.73, 8.6, 0.58], [9.0, 11.85, 8.63], [0.39, 11.1, 13.18], [13.7, 6.93, 10.06], [1.23, 12.59, 10.65], [0.3, 1.81, 6.55], [6.43, 4.25, 7.78], [13.74, 3.27, 9.0]], "Se": [[11.84, 4.49, 5.39], [11.99, 14.12, 12.87], [14.41, 6.98, 12.33], [1.26, 10.25, 11.15], [2.47, 12.72, 3.74], [10.81, 7.53, 3.65], [10.72, 6.99, 13.81], [0.11, 6.53, 4.69], [14.28, 2.06, 11.01], [2.91, 7.71, 9.55], [1.04, 3.78, 7.63], [12.31, 5.1, 9.42], [1.51, 14.5, 7.39], [12.07, 8.7, 9.97], [3.55, 14.44, 14.29], [8.12, 13.74, 12.99], [4.52, 11.04, 6.79], [0.71, 13.44, 12.81], [7.06, 6.55, 7.54], [1.79, 10.77, 0.51], [7.81, 8.83, 12.16], [9.5, 10.28, 0.85], [6.63, 13.99, 4.75], [12.34, 8.66, 6.86], [9.35, 1.32, 6.12], [8.87, 4.04, 2.97], [9.83, 5.18, 6.42], [13.03, 13.71, 5.0], [3.66, 1.21, 3.16], [5.39, 9.68, 10.21], [11.6, 1.51, 2.52], [3.37, 13.55, 10.18], [1.31, 6.69, 0.87], [0.47, 2.43, 4.26], [3.76, 4.85, 3.27], [7.48, 7.13, 1.21], [1.11, 3.07, 0.71], [8.22, 3.32, 9.04], [5.65, 1.69, 11.83], [5.97, 12.09, 1.54], [9.56, 12.93, 2.71], [4.05, 7.56, 6.23], [6.19, 6.91, 5.42], [0.23, 14.21, 1.52], [3.46, 9.04, 2.96], [7.17, 1.66, 1.18], [14.11, 10.12, 3.4], [9.99, 11.56, 10.78], [6.31, 3.26, 5.65], [13.8, 13.02, 9.39], [10.59, 0.71, 9.83], [4.54, 4.15, 14.31], [0.93, 7.05, 8.47], [1.95, 4.69, 11.33], [7.16, 13.41, 8.85], [10.58, 12.77, 7.1], [12.53, 4.79, 1.58], [12.68, 1.74, 7.5], [8.74, 9.67, 7.86], [1.51, 9.73, 6.37], [8.86, 3.28, 12.93], [7.23, 10.04, 4.42], [5.86, 6.07, 11.26], [4.28, 3.79, 8.62], [12.72, 10.63, 13.85], [4.41, 8.04, 13.7], [3.66, 0.73, 6.83]], "Sn": [[7.01, 3.78, 11.21], [10.4, 10.37, 5.83], [2.6, 6.87, 4.24], [10.65, 14.55, 4.4], [12.63, 7.46, 1.43], [5.64, 10.34, 12.83], [2.95, 2.6, 12.74], [12.36, 8.52, 12.47], [8.69, 8.77, 2.73], [5.09, 11.91, 9.14], [5.31, 14.55, 1.6], [4.28, 13.2, 5.51]]}}, "density": {"method": "The volume that VASP's r²SCAN+rVV10 gave after the learned potential's quench.", "known_error": "It was about 4% under the measured density in 32 chalcogenide glasses and films.", "g_per_cm3": 4.43}, "thermal_conductivity": {"method": "Calculated by the harmonic theory of Allen and Feldman, in r²SCAN+rVV10 without spin, by our plane-wave PAW DFT code. That relaxed the cell's atoms again at its volume, to 0.003 eV/Å, and found its force constants by perturbation theory, at 300 eV and Γ. They were interpolated to 4×4×4 wavevectors, with the long-ranged forces of the Born charges. A mode's diffusivity sums its couplings to the others by the heat flux, and we gave that sum's delta function a Gaussian's standard deviation of 0.39 meV, which is four spacings of the lower half of the modes. The modes have Bose–Einstein statistics, and the structure is frozen at every temperature. Anharmonicity, the long free paths of sound waves, any electrons' heat and a film's interfaces are left out.", "known_error": "It usually reads low, and it failed its check on changes. For about 35 chalcogenide glasses and films at room temperature, it gave a median of about 0.75 of the measured value, and 0.6 to 1.15 for eight in ten. Most bulk selenides read about 0.7, as did Ge₂Sb₂Te₅, the best-measured film, while one laboratory's films and two Te-rich glasses mostly read high. It followed the changes among bulk Ge–Ga–Se glasses, but among like tellurides it did worse than assuming none. Other temperatures are unchecked, and many such glasses soften or crystallise below 600 K.", "at_300_k_w_per_m_k": 0.15, "along_x_y_and_z_at_300_k_w_per_m_k": [0.158, 0.142, 0.149], "by_temperature_w_per_m_k": {"100 K": 0.134, "150 K": 0.143, "200 K": 0.147, "250 K": 0.149, "300 K": 0.15, "400 K": 0.151, "500 K": 0.152, "600 K": 0.152}}, "dielectric_response": {"method": "Perturbation theory in r²SCAN+rVV10 by our DFT code, on one shifted k-point, with the ions' part from the harmonic modes at Γ. One soft mode can dominate that part in a cell.", "known_error": "These weren't checked against measurements, and defect levels in a quenched cell's gap can inflate them. In 99 chalcogenide cells the electronic constant was a median 6% above that of a method in VASP, and the static one 9%.", "electronic_dielectric_constant": 6.87, "static_dielectric_constant": 11.4, "mean_born_charges_e": {"Ge": 2.5, "Se": -1.28, "Sn": 2.76}}, "run_times": ["r²SCAN+rVV10 relaxation, perturbation theory with a field and Allen–Feldman sums in our DFT code (100 atoms): 1,087 s on 16 vCPUs (AMD EPYC)."]}